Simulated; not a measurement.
{"formula": "TlH2SI", "space_group": "Pmma", "property": "relaxed structure and formation energy", "method": {"name": "r²SCAN+rVV10", "program": "our DFT code", "known_error": "On layered crystals in our tests, it missed measured formation enthalpies by 0.08 eV per atom and volumes by 1.9% on average. Its competing phases and elements may have used any of our builds. Put on one zero, their energies agreed within 0.13 meV per atom in nine of ten, but about one magnetic run in fifty ended in another state."}, "notes": ["The values with spin–orbit coupling rest on a further run, with no atom moved. All the others leave it out. In our tests on six compounds, our DFT code and VASP differed by 0.01 eV per atom on average in the coupling's effect on the formation energy.", "The hull is built from a list of measured and predicted phases of these elements, in the same method. Most of those were relaxed by a learned potential and then loosely by DFT, which in a few left the potential's cell as it was.", "Without spin–orbit coupling, which lowers free atoms of Tl, Pb, Bi and Po, the cohesive energy is too high.", "The formation energy leaves out zero-point energy, which matters with so much hydrogen.", "Our list of phases has no other structure of this formula, so none was compared.", "Without spin–orbit coupling, the gap in r²SCAN+rVV10 of a halide of Tl or Pb is typically about 10% too narrow.", "With spin–orbit coupling a gap in r²SCAN+rVV10 is usually too narrow, so it needn't be nearer the real one than the gap without."], "caution": "Some of these results are doubtful; see the notes after them.", "values": {"formation_energy_eV_per_atom": -0.336, "energy_above_hull_meV_per_atom": 58, "cohesive_energy_eV_per_atom": 2.65, "band_gap_eV": 2.55, "gap_is_direct": false, "least_direct_gap_eV": 2.7, "density_g_per_cm3": 4.24, "volume_Å3_per_atom": 28.61, "magnetic_order": "none", "formation_energy_with_spin_orbit_eV_per_atom": -0.301, "band_gap_with_spin_orbit_eV": 2.15, "least_direct_gap_with_spin_orbit_eV": 2.28, "dimensions_of_bonding": 2, "is_polar": false, "nearest_neighbours_Å": {"H–S": 1.36, "H–I": 2.75, "Tl–S": 3.34}, "neighbours": {"Tl": "2 S at 3.34 Å and 4 I at 3.47 Å", "H": "1 S at 1.36 Å, facing 1 I at 2.75 Å (S–H···I 168°)", "S": "2 H at 1.36 Å (93° apart) and 2 Tl at 3.34 Å (Tl–S–Tl 87°)", "I": "2 H at 2.75 Å (bonded to other atoms) and 4 Tl at 3.47 Å"}, "lowest_mixture_of_other_formulas": [{"formula": "H2S", "space_group": "Pbcm", "share_of_atoms": 0.6, "formation_energy_eV_per_atom": -0.175, "structure_is_from": "the Materials Project"}, {"formula": "TlI", "space_group": "Cmcm", "share_of_atoms": 0.4, "formation_energy_eV_per_atom": -0.724, "structure_is_from": "the Materials Project"}], "energy_above_that_mixture_meV_per_atom": 58}, "structure": {"cell": {"a": 9.238, "b": 5.073, "c": 6.105}, "sites": [["Tl", "2a", 0, 0, 0], ["H", "4k", 0.25, 0.1935, 0.5485], ["S", "2e", 0.25, 0, 0.3955], ["I", "2f", 0.25, 0.5, 0.9199]], "relaxed_in": "r²SCAN+rVV10", "before_relaxation": {"source": "a calculated one, made by putting other elements into a structure from the Materials Project or the Crystallography Open Database and relaxing it with the learned potential PET-OMat", "space_group": "Pmma", "cell": {"a": 9.326, "b": 4.872, "c": 6.995}, "sites": [["Tl", "2a", 0, 0, 0], ["H", "4k", 0.25, 0.2001, 0.4978], ["S", "2e", 0.25, 0, 0.3618], ["I", "2f", 0.25, 0.5, 0.8469]]}}, "notes_on_the_results": {"notes": ["DFT reaches this structure both by itself and after a learned potential has taken the relaxation's first steps. No distortion of lower symmetry was looked for, except any that an order of spins or orbitals brings, so the crystal may be unstable against one.", "The crystal's relaxation moved far from the starting structure.", "Through its 2 S and 4 I, Tl shares faces with 2 Tl, edges with 2 Tl, and corners with 4 Tl (Tl–I–Tl 164°).", "The strongest bonds, judged by their lengths, form layers, and the shortest contact between those is H–I at 2.75 Å.", "The formation energy is relative to hcp Tl, H₂ molecules, orthorhombic S₈ and solid I₂.", "No moments survive from a start with parallel spins.", "The band gap is indirect, from the zone-boundary point k = (0, 0.5, 0) to Γ. The least direct gap lies at Γ. Here k is in the reciprocal axes of the conventional cell."]}, "run_times": {"relaxation_and_ground_state": ["Our DFT code, r²SCAN+rVV10 single point, 3 runs (10 atoms): from 8 s (24 k-points) to 14 s (36 k-points, spin-polarised) on 4 vCPUs (Intel Xeon), summing to 33 s.", "Our DFT code, r²SCAN+rVV10 relaxation, 4 runs (10 atoms): from 10 s (24 k-points, 2 steps) to 27 s (36 k-points, 10 steps) on 4 vCPUs (Intel Xeon), summing to 64 s.", "Our DFT code, r²SCAN+rVV10 relaxation (10 atoms, 120 k-points, 2 steps): 5 s on 16 vCPUs (Intel Xeon).", "Our DFT code, r²SCAN+rVV10 single point with band energies (10 atoms, 36 k-points, bands at 73 k-points): 6 s on 16 vCPUs (Intel Xeon).", "Our DFT code, r²SCAN+rVV10 single point with band energies (10 atoms, 36 k-points, bands at 9 k-points): 8 s on 4 vCPUs (Intel Xeon).", "Our DFT code, r²SCAN+rVV10+SOC single point with band energies, 2 runs (10 atoms, 24 k-points): 9 s (with a search for the band edges over many further k-points) and 12 s (bands at 11 k-points) on 16 vCPUs (Intel Xeon).", "Together these used 16 vCPU-minutes."]}}